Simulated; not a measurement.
{"formula": "ZnO", "space_group": "P6_3mc", "property": "phonon-limited carrier mobility", "of": {"carriers": "electrons"}, "method": {"name": "Iterated Boltzmann equation with all phonons and electron–phonon matrix elements in PBEsol at the structure given, dipoles and quadrupoles included, on bands that our own script fitted to HSE06's, without spin–orbit coupling", "program": "ABINIT 10.8.3, and our DFT code for HSE06's bands", "known_error": "It leaves out defects, dopants, polarons and two-phonon scattering, and in our tests ten mobilities of crystals without oxygen came out 0.7 to 3.2 times those measured, and those of KTaO₃'s and anatase's electrons, which lie in bands of d states, five and eight times. Those tests didn't give the force constants the widened gap's screening."}, "notes": ["Values without an axis are means over directions.", "The acoustic phonons' share is that of the resistivity's mean over directions, on the coarser mesh of wavevectors.", "The remaining notes are on the crystal's structure and ground state.", "The gap of an oxide of Zn, Cd, In or tetravalent Sn in r²SCAN is often half the real one."], "caution": "Some of these results are doubtful; see the notes after them.", "values": {"drift_mobility_300K_cm2_per_V_s": 350, "drift_mobility_by_axis_300K_cm2_per_V_s": {"a": 360, "c": 330}, "weighted_mobility_300K_cm2_per_V_s": 44, "diffusion_coefficient_300K_cm2_per_s": 9.0, "momentum_relaxation_time_300K_fs": 52, "acoustic_branches_share_of_resistance_to_nearest_5_percent": 25, "conductivity_mass_300K_in_electron_masses": 0.26, "density_of_states_mass_of_all_valleys_300K_in_electron_masses": 0.25, "effective_density_of_states_300K_1e19_per_cm3": 0.31, "modelled_seebeck_coefficient_at_1e18_per_cm3_300K_microvolt_per_K": -280, "modelled_highest_power_factor_300K_microwatt_per_cm_K2": 5.4, "electronic_permittivity": 4.1, "static_permittivity": 9.2, "highest_phonon_energy_meV": 71}, "structure": {"cell": {"a": 3.235, "c": 5.212}, "sites": [["Zn", "2b", "1/3", "2/3", 0], ["O", "2b", "1/3", "2/3", 0.3795]], "relaxed_in": "r²SCAN", "starting_structure": "a measured one from the Crystallography Open Database"}, "measured": ["The measured electron mass is 0.24 mₑ (quoted by Makino et al., arXiv:cond-mat/0503386, 2005).", "The measured static permittivity is 8.49, along c, by spectroscopic ellipsometry (quoted by Galdámez-Martinez et al., Nanomaterials, 2020).", "The measured static permittivity is 7.4, in the basal plane, by spectroscopic ellipsometry (quoted by Galdámez-Martinez et al., Nanomaterials, 2020).", "The measured electronic permittivity is 3.72, along c, by spectroscopic ellipsometry (quoted by Galdámez-Martinez et al., Nanomaterials, 2020).", "The measured electronic permittivity is 3.68, in the basal plane, by spectroscopic ellipsometry (quoted by Galdámez-Martinez et al., Nanomaterials, 2020).", "A mass that is measured cold, with few carriers, is for the band's edge, and in a polar crystal is raised by phonons, unless it has been corrected for that. A light band usually flattens away from its edge, so a mean over warm carriers is somewhat heavier.", "A static permittivity can change greatly with temperature where a phonon is soft."], "ground_state": {"method": "r²SCAN", "program": "our DFT code", "energy_above_hull_meV_per_atom": 0, "magnetic_order": "none"}, "notes_on_the_results": {"notes": ["The electrons lie in one valley at Γ.", "The permittivities are PBEsol's, with its gap widened by 1.75 eV, as much as HSE06 widens it between PBEsol's edges. 1/ε∞ − 1/ε₀, together with the polar phonons' energy, sets how strongly those of long wavelength scatter. At shorter wavelengths the scattering keeps more of PBEsol's own screening.", "The long-range part of PBEsol's force constants is given the same widened gap's screening, by our own script. That is approximate, since its reach in wavevector (0.25 Å⁻¹) is our own choice. It stiffens the polar phonons further from Γ than their fields are strengthened, which can leave the mobility a little too high.", "The Seebeck coefficient and the power factor are from a model with these carriers alone, in which the conductivity is a power of the energy, fitted to the Boltzmann equation's solution. The power factor is the highest within the doping that the model covers, at about 4 × 10¹⁸ per cm³. The model leaves out scattering by dopants, screening by their carriers, and phonon drag. In our tests on 19 samples of seven crystals, within the doping that it covers, the model gave 0.3 to 1.4 times the measured Seebeck coefficients, and typically 0.8 times. It gave 1.2 to 6 times four measured power factors. With a third as many wavevectors the power factor is 15% higher.", "With PBEsol's own bands (conductivity mass 0.17 mₑ) and electronic permittivity (5.3), the mobility would be about 2.3 times as high. With a third as many wavevectors for the carriers, the mobility is 9% higher, so a finer mesh would probably lower it further. That is for the mean. The coarser mesh gives 390 in every direction.", "PBEsol's direct gap at the edge is only 0.78 eV, so it mixes the valence and conduction states too much, which tends to make the mobility too high."]}, "run_times": {"this_property": ["ABINIT, PBEsol search for band valleys with its ground state (4 atoms): 98 s on 32 vCPUs (AMD EPYC).", "ABINIT, PBEsol DFPT electron–phonon coupling with its ground state and iterative Boltzmann mobilities, 2 runs (4 atoms, 75-point q-mesh, k-meshes up to 110×110×60 near the band edge): 61 to 65 min each on 60 vCPUs.", "Of the other, which is a whole calculation too, this record uses only the comparison on PBEsol's own bands."]}}